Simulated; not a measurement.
{"formula": "NbN", "space_group": "P-6m2", "property": "dilute substitutional solute", "of": {"solute": "Zr", "on_the_site_of": "Nb"}, "method": {"name": "r²SCAN supercell, relaxed in a fixed cell and corrected for its strain", "program": "dft", "known_error": "In pure non-magnetic metals, plain r²SCAN missed 22 measured heats of solution by 0.13 eV on average and up to 0.5, 32 changes of volume by 0.6 Å³ and up to 3.8, with transition metals' the worst, and 18 bindings with a vacancy by 0.07 eV and up to 0.2, and all three heats at saturation were 0.3 to 0.7 eV too high; no compound was checked."}, "notes": ["One atom of Zr took the place of one of Nb in a supercell of 64 atoms that repeats every 9.7 Å, and the atoms were relaxed in the fixed cell.", "No site between the atoms was calculated. Each relaxation kept its starting symmetry, so a lower form with less would have been missed. Zero-point motion and the entropy of vibrations are left out.", "The remaining notes are on the crystal's structure and ground state.", "A real form can lie above another if it is made at high pressure or temperature. DFT can also misrank two forms, as r²SCAN puts rutile above anatase, and hcp Co above bcc."], "structure": {"cell": {"a": 2.953, "c": 2.877}, "sites": [["Nb", "1a", 0, 0, 0], ["N", "1d", "1/3", "2/3", 0.5]], "relaxed_in": "r²SCAN", "starting_structure": "a calculated one from the Materials Project"}, "values": {"replaces": "Nb", "heat_of_solution_from_its_element_eV": -1.88, "chemical_potential_of_the_replaced_atom_for_that_heat_from_its_element_eV": -1.63, "heat_of_solution_at_saturation_eV": 0.99, "change_of_volume_Å3_per_solute_atom": 2.5, "strongest_binding_with_a_neighbouring_vacancy_that_is_not_rare_at_that_chemical_potential_eV": 0.42, "that_vacancy_is_of": "Nb"}, "ground_state": {"method": "r²SCAN", "program": "dft", "energy_above_hull_meV_per_atom": 6, "magnetic_order": "none"}, "notes_on_the_results": {"notes": ["Its heat of solution on Nb is −1.88 eV, counted from ω-Zr (space group P6/mmm, lower in r²SCAN than its usual form), so dissolving it gives off heat. That is for the growth of the host that favours the solute most, with a chemical potential, counted from the element at 0 K, of −1.63 eV for Nb, in equilibrium with N₂ gas at 1000 K and 1 bar. At saturation the heat on Nb is 0.99 eV, with chemical potentials, counted from the elements at 0 K, of −1.73 eV for Zr and −0.49 eV for Nb, in equilibrium with solid ZrN from our own calculations. That heat depends on how stable solid ZrN really is, for which only a predicted structure was used. The higher that is, the less dissolves there. The other elements' sites weren't calculated, and may be cheaper.", "Relaxing moves the nearest atoms: 6 N by 0.04 Å outwards on average. By the cell's stress and the host's bulk modulus, each atom of Zr would swell the crystal by 2.5 Å³, or 23% of a mean atom's volume. The Zr has next to no moment.", "Its binding energy with a vacancy of Nb at 2.95 Å is 0.42 eV, so they attract. There the Zr, which is on Nb, moves 0.06 Å towards the empty site. With other neighbours it is 0.34 eV for Nb at 2.88 Å and 0.27 eV for N at 2.23 Å. Each is counted from the solute and the vacancy in cells of their own, with every cell corrected for its strain. A lone vacancy takes 2.08 eV on Nb and 3.66 eV on N, in the growth for which the heat of solution is given. A kind that takes over 0.3 eV more than the cheapest is rare, and its binding doesn't count.", "The remaining notes are on the crystal's structure and ground state.", "The crystal lies 6 meV per atom above another structure of this formula, one built by analogy with a form of TaN, in space group P-62m."]}, "run_times": {"this_property": ["Choice of a supercell: 4 s on 16 vCPUs (AMD EPYC).", "r²SCAN single point, 3 runs (2 atoms, 6,912 k-points): 8 to 14 s each on 4 vCPUs (AMD EPYC), summing to 32 s.", "r²SCAN single point, 15 runs: from 55 s (63 atoms, 3×3×3 k-mesh, spin-polarised) to 4.2 min (63 atoms, 6×6×6 k-mesh) on 16 vCPUs (AMD EPYC), summing to 28 min.", "r²SCAN relaxation in a fixed cell, 12 runs (3×3×3 k-mesh): from 28 s (64 atoms, 3 steps) to 69 s (64 atoms, 4 steps) on 16 vCPUs (AMD EPYC), summing to 10 min.", "Together these used 10 vCPU-hours.", "Its runs, timed or not, include those on the perfect crystal, but not any shared ones behind its elements' energies and its competing phases."]}}